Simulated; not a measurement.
{"formula": "VRh4Ga3", "space_group": "P4/mmm", "property": "electric field gradients and quadrupole couplings", "method": {"name": "r²SCAN", "program": "dft", "known_error": "In our tests on 74 crystals, none a known magnet or with a U, 83 quadrupole couplings lay typically 10% from the measured ones, but small ones can be far off, and in four salts with nearly degenerate d orbitals Fe's Mössbauer splittings were mostly 1.6 to 3 times too large."}, "notes": ["The gradients are for atoms at rest. Vzz is the tensor's principal value of largest size. A coupling is the size of eQVzz/h, for the isotope's tabulated quadrupole moment Q (Stone, IAEA, INDC(NDS)-0833, 2021). A site's number counts its element's sites in the structure's order.", "The gradients are those of the magnetic state, whose order, uneven filling of the orbitals or slight distortion can give a site a gradient or an asymmetry that the structure's symmetry forbids. Where it makes a site's atoms differ, the largest is given. An NQR line leaves out the hyperfine field of that order, which would split it.", "The remaining notes are on the crystal's structure and ground state.", "r²SCAN can give a metal moments that are too large, or that the real one lacks, and can choose the wrong order."], "caution": "Some of these results are doubtful; see the notes after them.", "values": {"sites": {"V": {"Vzz_1e21_V_per_m2": null}, "Rh": {"Vzz_1e21_V_per_m2": 1.57, "asymmetry": 0.67}, "Ga1": {"Vzz_1e21_V_per_m2": -2.51, "asymmetry": 0.0, "Vzz_axis": "along c", "isotope": "69Ga", "quadrupole_coupling_size_MHz": 10.4, "highest_NQR_line_MHz": 5.18}, "Ga2": {"Vzz_1e21_V_per_m2": 2.93, "asymmetry": 0.0, "Vzz_axis": "along c", "isotope": "69Ga", "quadrupole_coupling_size_MHz": 12.1, "highest_NQR_line_MHz": 6.06}, "Ga3": {"Vzz_1e21_V_per_m2": -0.31, "asymmetry": 0.0, "Vzz_axis": "along c", "isotope": "69Ga", "quadrupole_coupling_size_MHz": 1.28, "highest_NQR_line_MHz": 0.638}}}, "structure": {"cell": {"a": 4.24, "c": 6.073}, "sites": [["V", "1a", 0, 0, 0], ["Rh", "4i", 0, 0.5, 0.2558], ["Ga", "1b", 0, 0, 0.5], ["Ga", "1c", 0.5, 0.5, 0], ["Ga", "1d", 0.5, 0.5, 0.5]], "relaxed_in": "r²SCAN", "starting_structure": "a calculated one from the Alexandria database"}, "ground_state": {"method": "r²SCAN", "program": "dft", "energy_above_hull_meV_per_atom": 10, "magnetic_order": "antiferromagnetic"}, "notes_on_the_results": {"notes": ["In 10²¹ V/m², Vzz comes out as −0.05 (asymmetry 0.00) at V. That isn't given as a value, since it changes much with the k-points.", "By Löwdin's projections, Ga1's p orbital along the axis of Vzz holds 0.84 electrons, and the two across it 0.72 each on average; Ga2's p orbital along the axis of Vzz holds 0.70 electrons, and the two across it 0.82 each on average; Ga3's p orbital along the axis of Vzz holds 0.75 electrons, and the two across it 0.74 each on average. These counts move charge from anions to cations, so they compare only between sites with like neighbours, and to about 0.03 electron. In our tests an imbalance of under 0.2 electron followed the gradient poorly.", "At Rh, a coarser mesh of k-points may change the gradient by up to a quarter, or by 0.04 × 10²¹ V/m² where it is small."]}, "run_times": {"this_property": ["r²SCAN single point with electric field gradients, 2 runs (16 atoms, spin-polarised): 26 s (392 k-points) and 51 s (864 k-points) on 16 vCPUs (AMD EPYC).", "r²SCAN single point (16 atoms, 400 k-points, spin-polarised): 33 s on 16 vCPUs (AMD EPYC).", "Together these used 29 vCPU-minutes."]}}